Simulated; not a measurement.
{"material": "amorphous SiO₂/largely crystalline HfO₂ with an oxide layer of 75% P and 25% Sr", "family": "dipole layers between amorphous silica and largely crystalline hafnia", "design": {"dopant": "Sr", "codopant": "P", "share": 75}, "added_cations_1e14_per_cm2": {"P": 5.44, "Sr": 1.81}, "method": "Learned potentials made this structure. NEP89 quenched the two films, and PET-MAD relaxed them, and then, with every mass set to 25 u, melted the middle of the stack at 5000 K, held it at 3200 K for 4.5 ps, cooled it to 1400 K in 9 ps and then to 100 K, and relaxed it. r²SCAN at 500 eV (PAW, Γ point, dipole correction) then relaxed it for up to 12 steps, towards 0.12 eV/Å. Atoms tagged 0 stayed where the potentials put them, and those tagged 2 moved as one body. The undoped stacks' and crystalline oxides' values were calculated beforehand in the DFT code, with the same PAW files. A threshold shift is the vacuum step of a blank, which is the same stack with a layer of HfO₂, less this stack's. In trials with P alone, no chain of bonds joined the silica to the hafnia in 3 of 16 cells. The shift of such a cell is that of two separate faces with the oxide between them, and not of a bonded gate stack.", "check_against_measurements": "This method missed its check: for six elements, differences between mean shifts were 0.32 V off, where 0.25 was allowed and predicting no change gives 0.44. That supports a large change's direction, and not its size. The other quantities are unchecked. No measured shift was compared for P. Measured with Sr alone, in other stacks: the most negative of five caps of unknown dose (Kirsch et al., Applied Physics Letters, 2008), whose shifts were 0.25 to 0.6 V in size (Sivasubramani et al., VLSI Symposium 2007).", "limits": "There is no silicon channel, gate metal or fixed charge, and the layer was put at the interface by hand. The potentials have no explicit long-range electrostatics. PET-MAD's energies favour large dipoles more than r²SCAN's do, so it probably exaggerates differences between layers. The slab's free faces can set its gap. The melt's height is fixed by an assumed volume for each oxide, which the added thickness mostly repeats.", "note": "This is one small glass. Its step scatters from glass to glass by 0.6 to 1.2 V, depending on the layer, so only the mean of many is a prediction. A state's shares are as the DFT code divides it among the atoms, and another division would give other shares.", "zero_of_the_shifts": "The blank only adds HfO₂ to HfO₂, which should shift nothing, yet its vacuum step lies 0.26 ± 0.05 V from that of the stack with no layer, for an unknown cause. So the zero of these shifts is unsure by about that much, and those from the blank were mostly more negative than the measured ones.", "threshold_shift_of_all_cells_V": {"mean": -0.526, "standard_error": 0.096, "cells": 126, "mean_from_the_stack_with_no_layer": -0.262}, "r2SCAN": {"vacuum_step_hafnia_less_silica_eV": -1.208, "slab_gap_eV": 3.977, "highest_filled_state_shares": {"Si": 0.05, "O": 0.94, "Hf": 0.0, "P": 0.0, "Sr": 0.01}, "lowest_empty_state_shares": {"Si": 0.0, "O": 0.41, "Hf": 0.59, "P": 0.0, "Sr": 0.0}, "threshold_shift_V": -0.657, "largest_force_left_eV_per_angstrom": 0.069, "dopants": {"P": {"effective_coordination_number": 3.87, "oxygen_bond_angstrom": 1.535, "share_of_its_oxygens_on_Si": 0.18, "share_of_its_oxygens_on_Hf": 0.55}, "Sr": {"effective_coordination_number": 4.55, "oxygen_bond_angstrom": 2.464, "share_of_its_oxygens_on_Si": 0.33, "share_of_its_oxygens_on_Hf": 0.22}}, "Si_O_Si_bridges": 45, "oxygens_on_one_Si": 6, "O_O_bonds": 0}, "structure_from_the_learned_potentials": {"cell_angstrom": [10.5, 10.5, 30.0], "elements": "Si O O O O Si O Si O O O O O O O O Si O O O O Si Si O Si Si Si Si O O O O O O O O O Si O O O Si Si O O O Si O Si Si Si Si O O Si O O O O O O O Si Si O O Si Si O Si O O O O O O O Hf O O O O O O Hf Hf Hf Hf Hf Hf Hf O O Hf Hf Hf Hf Hf Hf Hf Hf Hf Hf O O O O O Hf O O O Hf O O Hf O O O O O O O O O O O O O Hf O O Hf O O O O O Hf O O O O O O O O P O P Sr O O Sr O O P O O P O O O P O O O P O", "tags": "0000011001100101111111111000100010000001101111100111010010010100111111102211121211121211122221211111122122122111212211122212221222112222111221121111111111111111111111111", "positions_angstrom": [[9.438, 1.567, 7.416], [3.667, 6.087, 7.575], [10.252, 8.343, 5.795], [7.912, 2.169, 7.568], [0.241, 3.894, 8.697], [10.17, 9.152, 11.874], [5.851, 0.444, 11.67], [0.986, 3.529, 7.323], [6.335, 0.138, 7.33], [6.902, 5.436, 11.269], [7.974, 1.943, 11.091], [3.45, 8.221, 9.098], [4.907, 9.695, 5.438], [1.343, 2.004, 10.979], [9.073, 8.654, 8.294], [2.946, 6.734, 12.177], [1.286, 6.648, 12.092], [5.723, 3.092, 11.615], [0.935, 5.85, 10.668], [5.197, 0.356, 14.266], [1.014, 8.284, 11.957], [6.204, 6.721, 10.606], [8.898, 2.933, 11.996], [0.542, 6.061, 13.349], [10.31, 5.002, 9.851], [6.342, 1.71, 7.685], [2.511, 9.424, 8.508], [1.383, 8.343, 5.998], [9.733, 9.8, 13.345], [2.467, 2.821, 7.446], [5.47, 8.047, 7.378], [5.261, 2.635, 6.869], [7.895, 3.838, 12.97], [9.355, 0.16, 6.635], [1.267, 4.969, 6.649], [10.402, 2.577, 6.56], [9.43, 6.233, 9.035], [3.481, 10.419, 5.85], [10.253, 1.352, 8.809], [1.872, 10.367, 9.602], [5.124, 6.261, 9.523], [2.72, 5.62, 6.328], [4.605, 0.228, 12.705], [9.589, 4.02, 10.996], [5.99, 1.788, 9.298], [5.496, 7.522, 11.801], [2.089, 2.002, 12.473], [7.583, 8.795, 6.05], [6.082, 9.27, 6.515], [6.365, 1.777, 10.866], [4.139, 7.677, 12.654], [8.803, 7.656, 9.531], [2.229, 6.995, 5.565], [10.206, 10.481, 10.97], [9.071, 9.065, 6.706], [2.196, 9.582, 5.28], [1.388, 0.807, 13.385], [1.453, 8.596, 7.604], [3.56, 4.339, 5.662], [7.202, 7.583, 9.709], [3.37, 10.364, 7.49], [9.188, 8.154, 11.035], [4.518, 7.212, 8.387], [3.714, 2.834, 6.349], [9.649, 2.045, 13.144], [2.077, 3.389, 13.189], [10.361, 0.735, 13.855], [6.472, 4.313, 12.334], [3.576, 1.356, 12.274], [0.674, 0.861, 10.049], [3.91, 9.265, 12.716], [3.457, 1.497, 5.419], [0.287, 9.836, 22.694], [3.792, 2.062, 22.902], [3.038, 9.232, 18.611], [0.285, 8.604, 19.226], [7.321, 3.173, 19.144], [7.29, 0.59, 24.283], [2.061, 3.432, 21.073], [7.286, 9.836, 22.695], [5.459, 8.72, 20.875], [5.829, 5.988, 20.645], [0.247, 3.238, 19.247], [5.538, 6.996, 24.713], [7.19, 4.513, 20.65], [3.79, 0.588, 24.281], [9.028, 2.094, 19.24], [7.322, 9.995, 20.492], [2.007, 7.429, 19.443], [2.038, 8.427, 23.178], [9.039, 3.18, 23.198], [9.037, 4.554, 24.667], [2.04, 1.74, 24.718], [9.148, 7.454, 19.288], [5.539, 8.426, 23.178], [0.375, 10.048, 20.625], [3.928, 10.33, 20.453], [2.139, 2.436, 19.113], [5.862, 1.761, 18.575], [3.769, 4.896, 20.596], [5.665, 7.36, 19.211], [7.288, 5.846, 24.292], [3.788, 5.847, 24.292], [3.809, 6.628, 19.379], [9.038, 6.995, 24.713], [5.537, 9.801, 24.645], [5.405, 3.538, 21.053], [2.036, 4.554, 24.667], [5.54, 3.178, 23.199], [3.89, 10.132, 16.338], [4.782, 7.93, 17.273], [9.189, 0.662, 20.702], [0.288, 5.846, 24.291], [5.724, 0.792, 20.659], [3.786, 4.586, 22.713], [0.289, 0.59, 24.281], [9.025, 8.627, 21.051], [1.714, 7.18, 17.289], [7.435, 8.393, 19.059], [0.287, 4.588, 22.712], [5.538, 4.555, 24.667], [7.289, 4.588, 22.712], [2.143, 8.752, 21.035], [0.289, 2.065, 22.903], [9.041, 9.799, 24.646], [2.037, 6.996, 24.711], [1.964, 0.769, 20.459], [3.789, 7.31, 22.896], [0.288, 7.309, 22.895], [9.039, 8.425, 23.178], [8.882, 5.817, 20.372], [9.023, 3.385, 21.09], [2.04, 3.179, 23.198], [9.04, 1.738, 24.72], [7.288, 7.309, 22.895], [7.29, 2.064, 22.904], [5.276, 9.934, 18.551], [7.024, 6.691, 14.504], [0.279, 4.669, 20.633], [5.541, 1.739, 24.72], [2.04, 9.801, 24.646], [1.894, 5.978, 20.887], [7.56, 0.668, 18.815], [3.784, 9.835, 22.693], [5.893, 1.094, 16.57], [5.434, 3.578, 17.487], [0.003, 0.658, 18.222], [4.712, 0.899, 15.648], [6.514, 5.797, 18.074], [0.472, 6.297, 17.296], [9.18, 5.503, 14.729], [9.598, 7.008, 17.197], [5.496, 4.908, 13.517], [2.572, 4.083, 15.325], [10.352, 0.794, 15.531], [3.899, 1.425, 19.018], [5.67, 6.113, 14.537], [9.328, 2.437, 17.116], [1.426, 2.225, 16.989], [4.24, 9.289, 17.613], [0.444, 5.95, 18.874], [0.548, 5.114, 16.378], [7.486, 4.427, 16.19], [0.041, 1.536, 16.923], [4.52, 7.096, 14.192], [3.774, 2.017, 15.476], [5.195, 5.471, 15.902], [6.272, 4.73, 16.976], [3.169, 4.068, 18.896]]}, "structure_after_r2SCAN": {"cell_angstrom": [10.5, 10.5, 30.0], "elements": "Si O O O O Si O Si O O O O O O O O Si O O O O Si Si O Si Si Si Si O O O O O O O O O Si O O O Si Si O O O Si O Si Si Si Si O O Si O O O O O O O Si Si O O Si Si O Si O O O O O O O Hf O O O O O O Hf Hf Hf Hf Hf Hf Hf O O Hf Hf Hf Hf Hf Hf Hf Hf Hf Hf O O O O O Hf O O O Hf O O Hf O O O O O O O O O O O O O Hf O O Hf O O O O O Hf O O O O O O O O P O P Sr O O Sr O O P O O P O O O P O O O P O", "tags": "0000011001100101111111111000100010000001101111100111010010010100111111102211121211121211122221211111122122122111212211122212221222112222111221121111111111111111111111111", "positions_angstrom": [[9.438, 1.567, 7.416], [3.667, 6.087, 7.575], [10.252, 8.343, 5.795], [7.912, 2.169, 7.568], [0.241, 3.894, 8.697], [10.169, 9.114, 11.781], [5.822, 0.505, 11.487], [0.986, 3.529, 7.323], [6.335, 0.138, 7.33], [6.927, 5.529, 11.259], [7.947, 2.03, 10.967], [3.45, 8.221, 9.098], [4.907, 9.695, 5.438], [1.246, 2.049, 10.866], [9.073, 8.654, 8.294], [3.037, 6.818, 11.95], [1.388, 6.685, 11.952], [5.699, 3.176, 11.562], [0.985, 5.85, 10.584], [5.186, 0.627, 13.987], [1.044, 8.298, 11.788], [6.217, 6.777, 10.543], [8.871, 2.963, 11.918], [0.753, 6.131, 13.283], [10.321, 5.015, 9.821], [6.342, 1.71, 7.685], [2.511, 9.424, 8.508], [1.383, 8.343, 5.998], [9.77, 9.75, 13.248], [2.467, 2.821, 7.446], [5.47, 8.047, 7.378], [5.261, 2.635, 6.869], [7.863, 3.85, 12.911], [9.355, 0.16, 6.635], [1.267, 4.969, 6.649], [10.402, 2.577, 6.56], [9.43, 6.233, 9.035], [3.481, 10.419, 5.85], [10.253, 1.352, 8.809], [1.879, 10.356, 9.613], [5.126, 6.246, 9.51], [2.72, 5.62, 6.328], [4.549, 0.376, 12.483], [9.58, 4.098, 10.993], [5.93, 1.882, 9.244], [5.534, 7.714, 11.643], [2.037, 2.094, 12.316], [7.583, 8.795, 6.05], [6.082, 9.27, 6.515], [6.34, 1.874, 10.786], [4.146, 7.851, 12.441], [8.793, 7.644, 9.502], [2.229, 6.995, 5.565], [10.156, 10.436, 10.879], [9.071, 9.065, 6.706], [2.196, 9.582, 5.28], [1.39, 0.855, 13.217], [1.453, 8.596, 7.604], [3.56, 4.339, 5.662], [7.197, 7.6, 9.605], [3.37, 10.364, 7.49], [9.156, 8.084, 11.032], [4.518, 7.212, 8.387], [3.714, 2.834, 6.349], [9.607, 2.011, 13.007], [1.942, 3.503, 12.961], [10.366, 0.717, 13.68], [6.456, 4.385, 12.286], [3.527, 1.498, 12.027], [0.657, 0.832, 10.013], [3.842, 9.42, 12.509], [3.457, 1.497, 5.419], [0.174, 10.171, 22.114], [3.678, 2.397, 22.322], [2.925, 9.545, 18.092], [0.169, 8.897, 18.638], [7.283, 3.534, 18.628], [7.177, 0.925, 23.702], [1.95, 3.781, 20.517], [7.173, 10.17, 22.115], [5.338, 9.037, 20.366], [5.622, 6.356, 20.238], [0.128, 3.604, 18.705], [5.425, 7.332, 24.133], [7.069, 4.943, 20.051], [3.676, 0.923, 23.701], [8.934, 2.435, 18.8], [7.227, 10.322, 19.959], [1.909, 7.75, 18.872], [1.925, 8.762, 22.598], [8.926, 3.515, 22.618], [8.924, 4.889, 24.087], [1.926, 2.075, 24.138], [9.019, 7.78, 18.688], [5.426, 8.762, 22.598], [0.252, 10.377, 20.022], [3.774, 10.676, 19.963], [2.009, 2.75, 18.618], [5.745, 2.151, 18.264], [3.641, 5.22, 20.009], [5.529, 7.712, 18.779], [7.174, 6.181, 23.712], [3.675, 6.182, 23.712], [3.704, 6.91, 18.744], [8.924, 7.33, 24.133], [5.424, 10.136, 24.065], [5.3, 3.845, 20.372], [1.923, 4.889, 24.087], [5.426, 3.513, 22.619], [3.77, 10.567, 15.945], [4.739, 8.324, 16.768], [9.068, 1.003, 20.248], [0.175, 6.181, 23.711], [5.607, 1.107, 20.203], [3.673, 4.921, 22.133], [0.176, 0.925, 23.701], [8.929, 8.965, 20.456], [1.621, 7.412, 16.702], [7.303, 8.719, 18.518], [0.174, 4.923, 22.131], [5.425, 4.89, 24.086], [7.176, 4.923, 22.132], [2.022, 9.083, 20.454], [0.176, 2.4, 22.322], [8.928, 10.134, 24.066], [1.924, 7.331, 24.131], [1.852, 1.107, 20.007], [3.675, 7.645, 22.316], [0.174, 7.644, 22.314], [8.926, 8.76, 22.598], [8.785, 6.197, 19.854], [8.912, 3.759, 20.533], [1.927, 3.514, 22.618], [8.926, 2.074, 24.14], [7.175, 7.644, 22.315], [7.177, 2.399, 22.324], [5.156, 10.293, 18.122], [7.049, 6.934, 14.154], [0.165, 5.032, 20.078], [5.428, 2.074, 24.14], [1.926, 10.136, 24.066], [1.802, 6.328, 20.333], [7.451, 1.03, 18.354], [3.67, 10.17, 22.113], [5.795, 1.511, 16.239], [5.314, 3.956, 17.182], [-0.008, 0.946, 17.949], [4.649, 1.299, 15.29], [6.599, 6.035, 17.879], [0.372, 6.551, 16.774], [9.147, 5.639, 14.368], [9.511, 7.27, 16.597], [5.483, 5.063, 13.428], [2.506, 4.518, 14.925], [10.333, 0.75, 15.333], [3.769, 1.775, 18.566], [5.7, 6.373, 14.314], [9.278, 2.579, 16.652], [1.365, 2.4, 16.539], [4.159, 9.652, 17.148], [0.318, 6.306, 18.357], [0.425, 5.268, 16.01], [7.463, 4.678, 15.912], [0.003, 1.697, 16.567], [4.518, 7.31, 13.978], [3.758, 2.431, 15.009], [5.268, 5.889, 15.74], [6.276, 5.021, 16.719], [2.977, 4.404, 18.316]]}, "run_times": ["melt and quench of 2 cells with the learned potential PET-MAD, 64 runs (169 atoms): 3,320 to 8,867 s each on 4 vCPUs (AMD EPYC).", "r²SCAN relaxation, 127 runs (169 atoms): 142 to 1,340 s each on 16 vCPUs (AMD EPYC, Intel Xeon).", "HSE06 single point, 4 runs (169 atoms): 420 to 1,516 s each on 16 vCPUs (AMD EPYC, Intel Xeon)."]}